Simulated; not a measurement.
{"title": "CF₃• breaking the last Si–O back bond of (*O)SiF₃, from the O side, on amorphous SiO₂ with 4.1 F per nm² (after 1 HF), at site 2", "sort": "a radical's attack on the last back bond", "process": "chemical etching, by neutral molecules or atoms in a vacuum, with no ions, light or solvent", "equation": "(*O)SiF₃ + CF₃(g) → *OCF₃ + SiF₃(g)", "notation": "A star marks an atom that is bound to the rest of the solid, a dot a dangling bond, and (g) one molecule or atom in the gas.", "surface": "amorphous SiO₂ with 4.1 F per nm². The surface had already been through (*O)₂SiF₂ + HF(g) → (*O)SiF₃ + *OH. Each earlier step gave the lowest such product that a search found, whatever its barrier. The values are those of this slab's site 2 alone, and a glass's other sites can differ widely, even with the same formula.", "molecules": ["CF₃, trifluoromethyl radical"], "series": [{"series": "A radical breaks one of a surface atom's bonds (the surface: amorphous SiO₂ with 4.1 F per nm²; the site: 2; the bond: to *O (a back bond); the atom's end groups: F₃; the atom's bonds to the solid: 1; the atom that the radical attacks: its neighbour; the earlier steps: 1 × HF)", "what_changes": "the etchant", "here": "CF₃"}, {"series": "A radical breaks one of a surface atom's bonds (the etchant: CF₃; the surface: amorphous SiO₂ with 4.1 F per nm²; the site: 2; the bond: to *O (a back bond); the atom's end groups: F₃; the atom's bonds to the solid: 1; the earlier steps: 1 × HF)", "what_changes": "the atom that the radical attacks", "here": "its neighbour"}, {"series": "A radical breaks one of a surface atom's bonds (the etchant: CF₃; the atom's end groups: F₃; the atom's bonds to the solid: 1; the atom that the radical attacks: its neighbour; the earlier steps: 1 × HF; the kind of bond: one to the solid)", "what_changes": "the surface and its site", "here": "amorphous SiO₂ with 4.1 F per nm²; site 2; (*O)SiF₃; bond to *O (a back bond)"}, {"series": "A radical breaks one of a surface atom's bonds (the etchant: CF₃; the surface: amorphous SiO₂ with 4.1 F per nm²; the site: 2; the atom's end groups at first: F₂; the atom that the radical attacks: its neighbour; the kind of bond: one to the solid; the earlier steps' gas: HF)", "what_changes": "the number of earlier steps on that atom", "here": "1, (*O)SiF₃, bond to *O (a back bond)"}], "method": {"slab": "The slab was cut from a glass that the learned potential PET-MAD-S 1.6 quenched from the melt, and that r²SCAN+rVV10 relaxed to zero stress. Its lower part is held, and the cut bonds there are capped with H or OH. That potential chose which silanols to condense, and annealed the top, and r²SCAN+rVV10 then chose among several forms. F took the place of every silanol's OH, and one Si bears two. For this record DFT relaxed all but the 34 held atoms of the slab's 97 (Si₂₉H₇O₅₄F₇), in a periodic cell of 12.05 by 12.04 Å at 91° (1.45 nm²) that is 25 Å high.", "dft": "Plane-wave PAW DFT, with a cutoff of 570 eV (around which the plane waves fade out), the Γ point alone, Gaussian smearing of 0.01 eV and a dipole correction. Each gas is one molecule in a box, at the same cutoff. Structures were converged on r²SCAN+rVV10's own forces, to 0.03 eV/Å unless a doubt says otherwise, by our optimiser, in which a learned potential only chooses the next point. Each energy is then a single point with a search for lower electronic states, magnetic ones included. The values in HSE06-D3(BJ), rev-vdW-DF2, RPBE and ωB97M-V are such single points on r²SCAN+rVV10's structures, and not those methods' own minima or saddles. RPBE has no dispersion term, so can put a state that dispersion binds, as it does a large adsorbed molecule, far too high.", "search": "Paths were searched with the potential PET-MAD (PET-MAD-S 1.6, learned from r²SCAN without spin), with D3(BJ) added. From 1 choice of reacting atoms it relaxed 332 poses with the bonds half made, tried to climb from 15 of them to saddles, and drove the bonds from 30 other starts, and found 38 paths, repeats included. 3 of the lowest paths were then tried in DFT. The record gives one that runs downhill from the gas if there is one, and otherwise the lowest, preferring those without side reactions. Each saddle has a negative curvature in DFT, and was followed down on both sides. A lower path, or another reaction altogether, may exist. Any barrier between the gas and the path's start wasn't searched for in DFT. Beside those counts, a second search from 25 new starts, with another learned potential, offered DFT two further paths. The path that is given came from it. Paths that begin after some other reaction were refused. The lowest product was also sought by a second search, from new starts. DFT also relaxed an adsorbed form that an earlier search had met on this surface, for this step or another. That gave the adsorbed complex. In a further try DFT led the etchant to the bond along 5 open lines, which PET-MAD had helped to choose. On a line, one of the etchant's atoms was held near points 0.2 Å apart while the rest relaxed roughly, and was then let go. Saddles were sought freely from the humps of any line that ended as asked. Of 5 starts, none gave the step's new bonds with no other change, and none took the etchant to another atom or bond.", "clusters": "A value “on a cluster” is the slab's in ωB97M-V, plus the named method's less ωB97M-V's on CH3F6OSi2, which is cut from each structure around the reacting atoms, with H on its 3 cut bonds. A gas is its own cluster. Those runs are the DFT code's, all-electron and scalar-relativistic, with the functionals in x2c-TZVPPall with added diffuse functions, and with no counterpoise correction. CCSD(T) is on restricted Hartree–Fock orbitals, with a frozen core and frozen natural orbitals, in x2c-TZVPPall, and MP2 adds the step to x2c-QZVPPall with diffuse functions, without extrapolating. Whatever the cluster leaves out, such as most of a molecule's binding by dispersion, stays the hybrid's. As a test of the cut, the change from r²SCAN+rVV10 to ωB97M-V in the barrier differs by 0.01 eV between cluster and slab, or 0% of that value.", "zero_point_terms": "They are harmonic, from the vibrations of 10 atoms at and around the reacting bonds, with all the others held.", "warnings": "The optimiser's points go through the program's interface for dynamics, which can warn of a trajectory's energy whenever the search jumps to an unrelated structure. A real change of electronic state at a given structure shows against its single point, and is then listed as a doubt."}, "known_errors": ["For five abstractions of H from silanes and germane by H or Br atoms in the gas, whose measured activation energies are 0.03 to 0.22 eV, r²SCAN+rVV10 and HSE06-D3(BJ) gave no barrier, and CCSD(T) on r²SCAN+rVV10's paths was 67% too low, so all missed our mark. The highest step of one atom's removal didn't predict the measured activation energies of eight whole etches of Si and SiO₂, and missed our mark. Three of those, all by halogens or their atoms, had a stage for which no path to a stable product was found, and the other five were off by 0.8 eV on average (about 80%).", "In a random 44 steps with a whole barrier, a harder search from another seed moved that by a mean 0.04 eV (3%), and lowered no highest saddle by over 0.05 eV, but in two it found only a barrier 0.3 or 0.5 eV (5 or 48%) higher. Of eight with a partial or stray path, it lowered one by 1.05 eV (75% of those barriers' mean). Of 11 with no barrier, it gave a saddle in one. ", "Energies are electronic ones, extrapolated to no smearing, with no zero-point, thermal or entropy terms and no spin–orbit coupling. They hold for this slab and coverage, and the slab's size wasn't varied for this case.", "A surface that earlier steps prepared may not be in its lowest form. ", "A radical's barrier depends on the side from which it comes, and even a harder search can miss the best side. "], "doubts": ["Semilocal DFT spreads an unpaired electron too widely, which usually lowers a radical's barriers, and can remove them.", "Some of these results are doubtful; see the notes after them."], "reacting_bonds": {"mechanism_searched": "The radical binds to O, and the bond parts. An attack on the bond's other atom is another step.", "site_and_mechanism": "directly", "bonds_to_form": ["O70–C98"], "bonds_to_break": ["Si72–O70"]}, "outcome": "One saddle was found on the path.", "values": [{"quantity": "barrier", "definition": "The energy of the saddle less that of the adsorbed complex. The path itself starts 0.15 eV above the latter, and no barrier between those two was calculated.", "eV": {"r²SCAN+rVV10": 2.49, "CCSD(T) on a cluster": 3.0, "HSE06-D3(BJ)": 2.63, "rev-vdW-DF2": 2.26, "RPBE": 2.19, "ωB97M-V": 2.82}, "agreement": "The slab's 4 methods with dispersion span 0.56 eV, or 22% of r²SCAN+rVV10's value.", "zero_point_term_to_add_eV": {"r²SCAN+rVV10": -0.03}}, {"quantity": "saddle's energy from the gas", "definition": "The energy of the saddle less that of the reactants apart. It's negative where the saddle lies below the gas's level.", "eV": {"r²SCAN+rVV10": 2.11, "CCSD(T) on a cluster": 2.65, "HSE06-D3(BJ)": 2.37, "rev-vdW-DF2": 2.0, "RPBE": 2.51, "ωB97M-V": 2.47}, "agreement": "The slab's 4 methods with dispersion agree on the sign, and span 0.47 eV, or 22% of r²SCAN+rVV10's value. RPBE, without dispersion, has the same sign as r²SCAN+rVV10.", "zero_point_term_to_add_eV": {"r²SCAN+rVV10": 0.0}}, {"quantity": "reverse barrier", "definition": "The energy of the saddle less that of the path's end.", "eV": {"r²SCAN+rVV10": 0.48, "CCSD(T) on a cluster": 0.86, "HSE06-D3(BJ)": 0.73, "rev-vdW-DF2": 0.47, "RPBE": 0.52, "ωB97M-V": 0.81}, "agreement": "The slab's 4 methods with dispersion span 0.34 eV, or 71% of r²SCAN+rVV10's value.", "zero_point_term_to_add_eV": {"r²SCAN+rVV10": -0.03}}, {"quantity": "largest rise", "definition": "Each method's own largest rise from one state to a later one, between the reactants and the products, among the states that it calculated. In r²SCAN+rVV10 it's from the adsorbed complex to the saddle.", "eV": {"r²SCAN+rVV10": 2.49, "CCSD(T) on a cluster": 3.0, "HSE06-D3(BJ)": 2.63, "rev-vdW-DF2": 2.26, "RPBE": 2.51, "ωB97M-V": 2.82}, "agreement": "The slab's 4 methods with dispersion span 0.56 eV, or 22% of r²SCAN+rVV10's value.", "zero_point_term_to_add_eV": {"r²SCAN+rVV10": -0.03}}, {"quantity": "adsorption energy", "definition": "The energy of the adsorbed complex less that of the reactants apart. It's negative where the gas binds, before it reacts. Only places near the reacting sites were searched.", "eV": {"r²SCAN+rVV10": -0.38, "CCSD(T) on a cluster": -0.35, "HSE06-D3(BJ)": -0.26, "rev-vdW-DF2": -0.27, "RPBE": 0.32, "ωB97M-V": -0.35}, "agreement": "The slab's 4 methods with dispersion agree on the sign, and span 0.12 eV, or 32% of r²SCAN+rVV10's value. RPBE, without dispersion, has the opposite sign to r²SCAN+rVV10.", "zero_point_term_to_add_eV": {"r²SCAN+rVV10": 0.02}}, {"quantity": "reaction energy", "definition": "The energy of the products apart less that of the reactants apart. It's negative where the step releases energy. The surface after was relaxed from this path's end, and may not be in its lowest form.", "eV": {"r²SCAN+rVV10": 1.46, "CCSD(T) on a cluster": 1.53, "HSE06-D3(BJ)": 1.49, "rev-vdW-DF2": 1.28, "RPBE": 1.27, "ωB97M-V": 1.45}, "agreement": "The slab's 4 methods with dispersion agree on the sign, and span 0.21 eV, or 14% of r²SCAN+rVV10's value. RPBE, without dispersion, has the same sign as r²SCAN+rVV10.", "zero_point_term_to_add_eV": {"r²SCAN+rVV10": 0.01}}, {"quantity": "reaction energy before anything leaves", "definition": "The energy of the path's end less that of the reactants apart. In r²SCAN+rVV10 the path's end lies 0.54 eV above the lowest adsorbed product found.", "eV": {"CCSD(T) on a cluster": 1.79, "HSE06-D3(BJ)": 1.65, "rev-vdW-DF2": 1.53, "RPBE": 1.99, "ωB97M-V": 1.66}, "zero_point_term_to_add_eV": {"r²SCAN+rVV10": 0.03}}, {"quantity": "desorption energy of what leaves", "definition": "The energy of the products apart less that of the path's end. It includes the surface's relaxation afterwards, and no barrier to it was searched for. In r²SCAN+rVV10 the path's end lies 0.54 eV above the lowest adsorbed product found.", "eV": {"CCSD(T) on a cluster": -0.26, "HSE06-D3(BJ)": -0.15, "rev-vdW-DF2": -0.24, "RPBE": -0.72, "ωB97M-V": -0.22}, "zero_point_term_to_add_eV": {"r²SCAN+rVV10": -0.01}}, {"quantity": "reaction energy to the lowest adsorbed product found", "definition": "The energy of a lower form of the path's end less that of the reactants apart. DFT had met it in this case's searches, and relaxed it again, but no path to it is given. The atoms that are to leave lie up to 2.1 Å from their places at the path's end, and the others up to 2.1 Å. No bond's length differs by over 15%.", "eV": {"r²SCAN+rVV10": 1.08, "HSE06-D3(BJ)": 1.18, "rev-vdW-DF2": 1.07, "RPBE": 1.71, "ωB97M-V": 1.12}, "agreement": "The slab's 4 methods with dispersion agree on the sign, and span 0.11 eV, or 10% of r²SCAN+rVV10's value. RPBE, without dispersion, has the same sign as r²SCAN+rVV10.", "zero_point_term_to_add_eV": {"r²SCAN+rVV10": 0.04}}, {"quantity": "desorption energy from the lowest adsorbed product found", "definition": "The energy of the products apart less that of this adsorbed product. It includes the surface's relaxation afterwards, and no barrier to it was searched for. It ends at the path's own surface after the step.", "eV": {"r²SCAN+rVV10": 0.38, "HSE06-D3(BJ)": 0.31, "rev-vdW-DF2": 0.21, "RPBE": -0.44, "ωB97M-V": 0.32}, "agreement": "The slab's 4 methods with dispersion agree on the sign, and span 0.17 eV, or 45% of r²SCAN+rVV10's value. RPBE, without dispersion, has the opposite sign to r²SCAN+rVV10.", "zero_point_term_to_add_eV": {"r²SCAN+rVV10": -0.02}}], "rate_constants": {"about": "log₁₀ of rates in s⁻¹ over one saddle at one site, by harmonic transition-state theory. Each takes its method's energies, and r²SCAN+rVV10's quantum vibrations of the atoms that the zero-point terms cover, with those under 50 cm⁻¹ raised to that. The spread is that of the methods with dispersion. It isn't the whole error, since tunnelling, other paths, anharmonic motion and the other atoms' entropy are left out. None is given where a barrier is too low for the theory, or from a molecule that the method binds by under 3kT. They haven't been checked against measurements, and aren't rates of growth or etching.", "tables": [{"of": "From the gas over the saddle. It's for a free site and an ideal gas at 1 Torr, and holds while adsorbed molecules mostly desorb again. None is given where they would mostly fill the site.", "rates": [{"celsius": 25, "log10_per_second": {"r²SCAN+rVV10": -34.8, "CCSD(T) on a cluster": -44.0, "HSE06-D3(BJ)": -39.4, "rev-vdW-DF2": -33.0, "RPBE": -41.7, "ωB97M-V": -41.0}, "spread_in_decades": 11.0}, {"celsius": 250, "log10_per_second": {"r²SCAN+rVV10": -19.2, "CCSD(T) on a cluster": -24.5, "HSE06-D3(BJ)": -21.8, "rev-vdW-DF2": -18.2, "RPBE": -23.1, "ωB97M-V": -22.7}, "spread_in_decades": 6.3}, {"celsius": 600, "log10_per_second": {"r²SCAN+rVV10": -10.7, "CCSD(T) on a cluster": -13.9, "HSE06-D3(BJ)": -12.3, "rev-vdW-DF2": -10.1, "RPBE": -13.1, "ωB97M-V": -12.8}, "spread_in_decades": 3.8}]}, {"of": "From the adsorbed complex over the saddle. The molecule can desorb instead, so this doesn't rank gases by how readily they react.", "rates": [{"celsius": 25, "log10_per_second": {"r²SCAN+rVV10": -30.1, "CCSD(T) on a cluster": -38.7, "HSE06-D3(BJ)": -32.5, "rev-vdW-DF2": -26.3, "RPBE": null, "ωB97M-V": -35.6}, "spread_in_decades": 12.4}, {"celsius": 250, "log10_per_second": {"r²SCAN+rVV10": -12.2, "CCSD(T) on a cluster": -17.1, "HSE06-D3(BJ)": -13.5, "rev-vdW-DF2": -10.0, "RPBE": null, "ωB97M-V": -15.3}, "spread_in_decades": 7.1}, {"celsius": 600, "log10_per_second": {"r²SCAN+rVV10": -2.7, "CCSD(T) on a cluster": -5.6, "HSE06-D3(BJ)": -3.5, "rev-vdW-DF2": -1.3, "RPBE": null, "ωB97M-V": -4.5}, "spread_in_decades": 4.3}]}]}, "notes": ["A separate search over sites and conformers found no product of this equation alone that lies more than 0.05 eV below this path's.", "The first search's path had its top at +2.69 eV from the reactants apart in r²SCAN+rVV10, and a saddle at which none of the step's bonds was clearly changing. So the search was repeated from another seed. This record gives the second path. The first's reaction energy is +1.46 eV."], "states": {"about": "All of these are r²SCAN+rVV10's, unless a key names another method. An atom's number is its place in the cell, and a bonded neighbour is any atom within about 1.3 times the sum of the covalent radii, which at a saddle can be a mere contact. Energies count from the surface before the step, with any arriving gas far away. An imaginary wavenumber is from DFT's curvature along a direction that the optimiser's model gave, so its size is a lower limit. Stiff vibrations are the harmonic ones above 1300 cm⁻¹, of the atoms around the reacting bonds alone. Atoms' moments are Hirshfeld's. A slab's gap and edges are those of the whole thin slab at its k-points, surface states and underside included, so they aren't the material's own. Where a molecule has no bound empty level, its LUMO is a state of its box. The dipole is the whole cell's, and is positive where its positive end is on top.", "in_order": [{"state": "the surface before the step", "is": "a minimum", "lengths_Å": {"Si72–O70": 1.6}, "bonded_neighbours_Å": {"O70": "Si72 1.60, Si79 1.60", "Si72": "F93 1.56, F96 1.56, F92 1.57, O70 1.60"}, "bader_charges_e": {"O70": -1.67, "Si72": 3.39}, "gap_eV": {"r²SCAN+rVV10": 6.46, "HSE06-D3(BJ)": 7.63}, "band_edges_from_the_vacuum_eV": {"r²SCAN+rVV10": {"highest_filled": -8.77, "lowest_empty": -2.31}, "HSE06-D3(BJ)": {"highest_filled": -9.74, "lowest_empty": -2.11}}, "dipole_e_Å": -0.81, "angles_deg": {"Si72–O70–Si79": 141}}, {"state": "the arriving gas", "is": "a molecule of CF₃", "bonded_neighbours_Å": {"C98": "F100 1.32, F101 1.32, F99 1.32"}, "bader_charges_e": {"C98": 1.99}, "moments_muB": {"molecule": 1.0, "C98": 0.66, "F99": 0.11, "F100": 0.11, "F101": 0.11}, "homo_lumo_gap_eV": {"r²SCAN+rVV10": 3.85, "HSE06-D3(BJ)": 4.78}}, {"state": "the adsorbed complex", "is": "a minimum off the path, the lowest that was found with the gas whole, which may lie at another site", "energy_eV": -0.38, "lengths_Å": {"F101–H97": 2.14, "F99–O28": 2.81}, "bonded_neighbours_Å": {"O28": "Si24 1.60, Si21 1.61", "H97": "O60 0.96", "F99": "C98 1.32", "F101": "C98 1.33"}, "bader_charges_e": {"O28": -1.68, "H97": 0.63, "F99": -0.68, "F101": -0.67, "sum over the atoms from the gas": -0.01}, "moments_muB": {"cell": 1.0, "C98": 0.64, "F100": 0.11, "F101": 0.11, "F99": 0.11}, "gap_eV": {"r²SCAN+rVV10": 3.8, "HSE06-D3(BJ)": 4.8}, "dipole_e_Å": -0.78}, {"state": "the path's start", "is": "a minimum", "energy_eV": -0.23, "lengths_Å": {"O70–C98": 3.4, "Si72–O70": 1.6}}, {"state": "the saddle", "is": "a saddle", "energy_eV": 2.11, "lengths_Å": {"O70–C98": 1.68, "Si72–O70": 1.8}, "angles_deg": {"Si72–O70–C98": 132}, "imaginary_wavenumber_per_cm": 579, "stiff_vibrations_per_cm": [1314], "bonded_neighbours_Å": {"O70": "C98 1.68, Si79 1.71, Si72 1.80", "Si72": "F93 1.58, F96 1.58, F92 1.59, O70 1.80", "C98": "F101 1.30, F100 1.31, F99 1.31, O70 1.68"}, "bader_charges_e": {"O70": -1.53, "Si72": 3.06, "C98": 2.32}, "moments_muB": {"cell": 1.0, "Si72": 0.27, "C98": 0.19}, "gap_eV": {"r²SCAN+rVV10": 2.06, "HSE06-D3(BJ)": 2.54}, "dipole_e_Å": -0.64}, {"state": "the path's end", "is": "a minimum", "lengths_Å": {"O70–C98": 1.36, "Si72–O70": 2.72}, "bonded_neighbours_Å": {"O70": "C98 1.36, Si79 1.64", "Si72": "F92 1.58, F93 1.58, F96 1.59", "C98": "F101 1.32, F100 1.33, F99 1.34, O70 1.36"}, "bader_charges_e": {"O70": -1.43, "Si72": 2.6, "C98": 2.57}, "moments_muB": {"cell": 1.0, "Si72": 0.62}, "gap_eV": {"r²SCAN+rVV10": 2.88, "HSE06-D3(BJ)": 3.52}, "dipole_e_Å": -0.85}, {"state": "the surface after the step", "is": "a minimum", "lengths_Å": {"O70–C98": 1.34}, "bonded_neighbours_Å": {"O70": "C98 1.34, Si79 1.63", "C98": "F100 1.33, F101 1.33, F99 1.35, O70 1.34"}, "bader_charges_e": {"O70": -1.41, "C98": 2.56}, "gap_eV": {"r²SCAN+rVV10": 6.48, "HSE06-D3(BJ)": 7.64}, "band_edges_from_the_vacuum_eV": {"r²SCAN+rVV10": {"highest_filled": -8.72, "lowest_empty": -2.23}, "HSE06-D3(BJ)": {"highest_filled": -9.69, "lowest_empty": -2.05}}, "dipole_e_Å": -0.77}, {"state": "the leaving gas", "is": "a molecule of SiF₃", "bonded_neighbours_Å": {"Si72": "F92 1.58, F96 1.58, F93 1.58"}, "bader_charges_e": {"Si72": 2.58}, "moments_muB": {"molecule": 1.0, "Si72": 0.78}, "homo_lumo_gap_eV": {"r²SCAN+rVV10": 3.09, "HSE06-D3(BJ)": 3.7}}]}, "structures": {"about": "Positions in Å of the reacting groups and the atoms that hold them, with the vacuum along +z. The minima and saddles are r²SCAN+rVV10's. The slab is periodic in its plane, so two bonded atoms may be printed a cell apart.", "the path's start": "O70 9.96 6.35 15.40; Si72 8.67 7.25 15.69; Si79 11.51 6.35 15.02; F92 8.54 8.38 14.61; F93 8.81 7.95 17.09; F96 7.38 6.38 15.72; C98 9.96 3.54 17.32; F99 10.01 3.49 15.99; F100 9.52 2.41 17.83; F101 9.23 4.57 17.72", "the saddle": "O70 10.07 5.98 15.83; Si72 9.13 7.48 15.49; Si79 11.54 6.33 15.02; F92 8.95 8.59 14.37; F93 9.41 8.27 16.83; F96 7.69 6.84 15.62; C98 9.91 4.80 17.02; F99 10.08 3.64 16.44; F100 10.81 5.02 17.93; F101 8.70 4.95 17.48", "the path's end": "O70 10.58 5.63 15.95; Si72 9.09 7.83 15.35; Si79 11.97 6.09 15.20; F92 8.81 8.95 14.27; F93 9.50 8.53 16.70; F96 7.73 7.07 15.64; C98 10.40 4.73 16.95; F99 10.52 3.48 16.48; F100 11.28 4.89 17.93; F101 9.18 4.88 17.44"}, "notes_on_the_results": {"doubts": ["This is one patch of 1.5 nm² of one glass, whose sites differ from each other and from other patches'. It has strained small rings, and hollows about 5 Å deep. Its highest filled level lies at its back.", "The products apart lie below the path's end, so the surface or the molecule has rearranged, and the desorption energy is no plain binding energy."]}, "run_times": ["search for the lowest product with the learned potential PET-MAD and D3(BJ), 2 runs (97 to 101 atoms): 509 to 619 s each on 16 vCPUs (AMD EPYC).", "r²SCAN+rVV10 relaxation, with the learned potential PET-MAD choosing the steps, 23 runs (95 to 101 atoms): 36 to 846 s each on 16 vCPUs (AMD EPYC, AMD EPYC 9755, Intel Xeon, Intel Xeon 6975P-C).", "r²SCAN+rVV10 single point, with a search for lower electronic states, 32 runs (95 to 101 atoms): 72 to 331 s each on 16 vCPUs (AMD EPYC, AMD EPYC 9755, Intel Xeon, Intel Xeon 6975P-C, Intel Xeon Platinum 8124M, Intel Xeon Platinum 8488C).", "r²SCAN+rVV10 relaxation of a molecule in the DFT code, with the learned potential PET-MAD choosing the steps, 6 runs (2 to 4 atoms): 11 to 74 s each on 8 vCPUs (AMD EPYC, AMD EPYC 9755).", "r²SCAN+rVV10 single point of a molecule in the DFT code, with a search for lower electronic states, 5 runs (2 to 4 atoms): 17 to 50 s each on 8 vCPUs (AMD EPYC, AMD EPYC 9755).", "relaxations with the learned potential PET-MAD and D3(BJ) (97 atoms): 203 s on 8 vCPUs (Intel Xeon).", "search for the step's paths with the learned potential PET-MAD and D3(BJ), 2 runs (101 atoms): 2,591 to 3,956 s each on 16 vCPUs (AMD EPYC).", "starts for a second search with the learned potential PET-MAD and D3(BJ), 2 runs (101 atoms): 228 to 266 s each on 8 vCPUs (AMD EPYC).", "searches for saddles and their ends with a learned potential, and not DFT, 2 runs (101 atoms): 69 to 105 s each on one shared H100.", "single points on a second search's paths with the learned potential PET-MAD and D3(BJ), 2 runs (101 atoms): 160 to 181 s each on 4 vCPUs (AMD EPYC, Intel Xeon).", "r²SCAN+rVV10 search for saddles and their ends in the DFT code, with the learned potential PET-MAD choosing the steps, 2 runs (101 atoms): 18,461 to 19,479 s each on 16 vCPUs (Intel Xeon, Intel Xeon 6975P-C).", "first guesses at the step's saddles with the learned potential PET-MAD and D3(BJ) (101 atoms): 322 s on 16 vCPUs (AMD EPYC).", "relaxations with a learned potential, and not DFT (97 atoms): 12 s on one shared H100.", "checks of the proposed structures with the learned potential PET-MAD and D3(BJ) (101 atoms): 46 s on 8 vCPUs (AMD EPYC).", "rev-vdW-DF2 single point of a molecule in the DFT code, with a search for lower electronic states, 2 runs (4 atoms): 17 to 28 s each on 8 vCPUs (AMD EPYC).", "RPBE single point of a molecule in the DFT code, with a search for lower electronic states, 2 runs (4 atoms): 12 to 17 s each on 8 vCPUs (AMD EPYC).", "HSE06-D3(BJ) single point of a molecule in the DFT code, with a search for lower electronic states, 2 runs (4 atoms): 16 to 24 s each on 8 vCPUs (AMD EPYC).", "ωB97M-V single point of a molecule in the DFT code, with a search for lower electronic states, 2 runs (4 atoms): 35 to 76 s each on 8 vCPUs (AMD EPYC, Intel Xeon).", "rev-vdW-DF2 single point, with a search for lower electronic states, 2 runs (97 to 101 atoms): 80 to 106 s each on 16 vCPUs (Intel Xeon, Intel Xeon 6975P-C).", "RPBE single point, with a search for lower electronic states, 2 runs (97 to 101 atoms): 37 to 64 s each on 16 vCPUs (AMD EPYC, AMD EPYC 9755).", "HSE06-D3(BJ) single point, with a search for lower electronic states, 2 runs (97 to 101 atoms): 13 to 20 s each on one H100.", "ωB97M-V single point, with a search for lower electronic states, 2 runs (97 to 101 atoms): 25 to 37 s each on one H100.", "rev-vdW-DF2 single points on 5 structures in the DFT code, with a search for lower electronic states (101 atoms): 485 s on 16 vCPUs (AMD EPYC 9755).", "RPBE single points on 5 structures in the DFT code, with a search for lower electronic states (101 atoms): 272 s on 16 vCPUs (AMD EPYC 9755).", "HSE06-D3(BJ) single points on 5 structures in the DFT code, with a search for lower electronic states (101 atoms): 73 s on one H100.", "ωB97M-V single points on 5 structures in the DFT code, with a search for lower electronic states (101 atoms): 155 s on one H100.", "r²SCAN+rVV10 force constants by finite differences in the DFT code, 10 runs (97 to 101 atoms): 310 to 1,734 s each on 16 vCPUs (AMD EPYC, AMD EPYC 9755, Intel Xeon, Intel Xeon 6975P-C).", "r²SCAN+rVV10 force constants by finite differences in the DFT code, 2 runs (4 atoms): 129 to 203 s each on 8 vCPUs (AMD EPYC).", "rev-vdW-DF2 single points on 4 structures in the DFT code, with a search for lower electronic states (101 atoms): 406 s on 16 vCPUs (AMD EPYC 9755).", "RPBE single points on 4 structures in the DFT code, with a search for lower electronic states (101 atoms): 203 s on 16 vCPUs (Intel Xeon 6975P-C).", "HSE06-D3(BJ) single points on 4 structures in the DFT code, with a search for lower electronic states (101 atoms): 59 s on one H100.", "ωB97M-V single points on 4 structures in the DFT code, with a search for lower electronic states (101 atoms): 155 s on one H100.", "search for open lines to the bond with the learned potential PET-MAD and D3(BJ) (101 atoms): 1,125 s on 16 vCPUs (Intel Xeon).", "r²SCAN+rVV10 search for a direct attack in the DFT code, with the learned potential PET-MAD choosing the steps, 5 runs (101 atoms): 1,230 to 2,134 s each on 16 vCPUs (AMD EPYC 9755, Intel Xeon 6975P-C).", "single points of a molecule or a capped cluster in HSE06-D3(BJ), ωB97M-V, r²SCAN+rVV10, in a triple-zeta basis, in the DFT code, 7 runs (4 to 13 atoms): 4 to 18 s each on 8 vCPUs (AMD EPYC, AMD EPYC 9755).", "CCSD(T) of a molecule or a capped cluster in a triple-zeta basis, with MP2 in a quadruple-zeta one, in the DFT code, 2 runs (9 atoms): 35 to 41 s each on 16 vCPUs (AMD EPYC 9755, Intel Xeon 6975P-C).", "CCSD(T) of a molecule or a capped cluster in a triple-zeta basis, with MP2 in a quadruple-zeta one, in the DFT code, 2 runs (4 atoms): 14 to 19 s each on 8 vCPUs (AMD EPYC, AMD EPYC 9755).", "CCSD(T) of a molecule or a capped cluster in a triple-zeta basis, with MP2 in a quadruple-zeta one, in the DFT code, 3 runs (13 atoms): 76 to 119 s each on 32 vCPUs (AMD EPYC 9755, Intel Xeon 6975P-C)."]}